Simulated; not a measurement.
{"formula": "Li3BaSb2", "space_group": "C2/m", "property": "band gap", "method": {"name": "HSE06, without phonons or spin–orbit coupling, but for the values that name the coupling", "program": "dft", "known_error": "In our tests on 27 semiconductors to which it gave under 1 eV, HSE06 missed the measured gap by 0.2 eV on average."}, "notes": ["HSE06's band edges were sought on its k-mesh, at points where the ground state's bands lie at or near their edges, and where its own levels pointed to a narrower gap. So a place that symmetry doesn't fix is usually taken from those bands, and is only rough.", "The change that spin–orbit coupling makes to the gap is from HSE06 made self-consistent with it.", "Coordinates of k are in the reciprocal axes of the conventional cell."], "structure": {"cell": {"a": 16.964, "b": 4.766, "c": 8.394, "beta": 114.83}, "sites": [["Li", "4i", 0.0267, 0, 0.3551], ["Li", "4i", 0.3134, 0, 0.5418], ["Li", "4i", 0.3934, 0, 0.3054], ["Ba", "4i", 0.1496, 0, 0.0809], ["Sb", "4i", 0.1806, 0, 0.6693], ["Sb", "4i", 0.4799, 0, 0.8181]], "relaxed_in": "r²SCAN+rVV10", "starting_structure": "a calculated one from the Alexandria database"}, "values": {"band_gap_eV": 0.44, "gap_type": "indirect", "valence_top_at": "zone-boundary point k = (1, 0, −0.5)", "conduction_bottom_at": "zone-boundary point k = (0.5, 0.5, −0.5)", "least_direct_gap_eV": 0.93, "least_direct_gap_at": "near k = (0.49, 0, −0.49)", "band_gap_with_spin_orbit_eV": 0.39, "least_direct_gap_with_spin_orbit_eV": 0.87}, "ground_state": {"method": "r²SCAN+rVV10", "program": "dft", "energy_above_hull_meV_per_atom": 18, "band_gap_eV": 0.23, "band_gap_with_spin_orbit_eV": 0.19, "magnetic_order": "none"}, "run_times": {"this_property": ["HSE06 single point with band energies, 4 runs (12 atoms): from 12 s (16 k-points, bands at 1 k-point) to 27 s (48 k-points, bands at 10 k-points) on 16 vCPUs, summing to 89 s.", "HSE06+SOC single point with band energies (12 atoms, 16 k-points, bands at 1 k-point): 63 s on 16 vCPUs (AMD EPYC).", "Together these used 41 vCPU-minutes."]}}